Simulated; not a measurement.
{"formula": "HoRu3B2", "space_group": "P6/mmm", "property": "phonon-limited electrical resistivity", "method": {"name": "Harmonic phonons and their coupling to the electrons by linear response in r²SCAN, without spin–orbit coupling, and then the Boltzmann equation, whose result our own script scales to the converged plasma energy", "program": "our DFT code", "known_error": "In our tests it gave 0.35 to 1.6 times the measured resistivities of 37 compounds, and typically 0.85 times, but no crystal in those tests has 4f moments."}, "notes": ["The mesh of phonons stands for a supercell 15 Å wide. The electrons' smearing of 0.4 eV, with which the phonons were calculated, can hide a weak charge-density wave. For the sums over the Fermi surface, the phonons and their coupling were interpolated onto a much denser mesh.", "The resistivity that is given without an axis is the inverse of the conductivity's mean over directions, the mean free path is a mean too, and the plasma energy a root mean square.", "The 4f moments of Ho, which would scatter the carriers too, are left out.", "In our tests on 20 superconductors, λ in r²SCAN was typically 1.5 times the value inferred from experiment.", "The remaining notes are on the crystal's structure and ground state.", "Ho is calculated as trivalent, with its 4f electrons held in the core, so their moment and levels are left out. Its PAW file is pslibrary's, regenerated with an added f projector that was set by agreement with VASP."], "values": {"resistivity_300K_microohm_cm": 40, "resistivity_by_axis_300K_microohm_cm": {"a": 54, "c": 26}, "resistivity_rise_300K_percent_per_K": 0.37, "resistivity_77K_microohm_cm": 7.0, "resistivity_of_8nm_wire_along_best_of_three_axes_300K_microohm_cm": 32, "current_weighted_mean_free_path_300K_nm": 3.0, "drude_lifetime_300K_fs": 5.9, "electronic_thermal_conductivity_by_wiedemann_franz_300K_W_per_m_K": 18, "plasma_energy_eV": 4.6, "plasma_energy_by_axis_eV": {"a": 4.0, "c": 5.6}, "root_mean_square_fermi_speed_1e6_m_per_s": 0.42, "states_of_both_spins_at_fermi_level_per_eV_per_atom": 0.58, "electron_phonon_coupling_lambda": 0.73, "transport_electron_phonon_coupling": 0.8, "phonon_energy_below_which_half_of_the_transport_coupling_lies_meV": 15, "phonon_energy_below_which_half_of_the_resistivity_at_77K_lies_meV": 8.0}, "structure": {"cell": {"a": 5.461, "c": 3.014}, "sites": [["Ho", "1a", 0, 0, 0], ["Ru", "3g", 0.5, 0, 0.5], ["B", "2c", "1/3", "2/3", 0]], "relaxed_in": "r²SCAN", "starting_structure": "a measured one from the Crystallography Open Database"}, "ground_state": {"method": "r²SCAN", "program": "our DFT code", "energy_above_hull_meV_per_atom": 0, "magnetic_order_without_4f_moments": "none"}, "notes_on_the_results": {"notes": ["In μΩ cm, the resistivity is 1207 times the transport coupling, λ_tr, over the square of the plasma energy in eV, times 0.94 for how fully 300 K excites the phonons, and times 0.91 for the rest: the current favours the states that scatter least, and the bands change within kT of the Fermi level. The rise with temperature and the value at 77 K are by Ziman's formula, which at 77 K lay 10 to 80% above the full Boltzmann equation in our tests.", "The wire is a square one along c, the best of three directions at right angles, whose walls scatter every electron diffusely. Wires in other directions may differ: in our two tests on cubic metals, they gave up to 7% more in NiAl, and about twice as much in ReO₃.", "The mean free path isn't scaled to the converged plasma energy, and its convergence with the mesh for the Fermi surface wasn't checked. With an eighth of the points on the mesh for the Fermi surface, the resistivity comes out within 1%, and the wire's differs by under 1%. The full mesh's density of states is within 3% of the converged one. There were 3 runs, in which the phonons' mesh, the k-points and the Fermi surface's mesh stood for supercells of the following widths. At 12, 36 and 96 Å, a calculated phonon was imaginary, at 1.6i meV, and λ was 0.72. At 12, 48 and 96 Å, λ was 0.71. The run at 15, 60 and 90 Å gave this result. Since another run had very soft or imaginary phonons, the crystal may be nearly unstable, and the result is rougher than usual. At q = (0.5, 0, 0) and q = (0.5, 0, 0.5) in the reciprocal axes of the cell that is given, where a distortion would double the primitive cell, the phonons are merely interpolated, so an instability there could be missed."]}, "run_times": {"this_property": ["Our DFT code, r²SCAN single point, 2 runs (6 atoms): 7 s (200 k-points) and 10 s (1,296 k-points) on 4 vCPUs (AMD EPYC).", "Our DFT code, r²SCAN relaxation (6 atoms, 588 k-points, 5 steps): 11 s on 4 vCPUs (AMD EPYC).", "Our DFT code, r²SCAN DFPT electron–phonon coupling with its ground state, Boltzmann resistivity and Eliashberg equations, 3 runs (6 atoms): from 5.8 min (972 k-points, 36-point q-mesh, 18,432-point fine k- and q-mesh) to 13 min (2,304 k-points, 36-point q-mesh, 18,432-point fine k- and q-mesh) on 60 vCPUs (Intel Xeon), summing to 30 min.", "Together these used 30 vCPU-hours."]}}